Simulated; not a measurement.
{"formula": "Bi2SnS4", "space_group": "R-3m", "property": "refractive index and optical absorption", "method": {"name": "r²SCAN+rVV10 by independent particles, moved to HSE06's gap, without excitons, local fields, phonons or spin–orbit coupling", "program": "dft", "known_error": "In our test on PbTe, whose gap spin–orbit coupling nearly closes, this method falsely made it a solar cell of 28% efficiency."}, "notes": ["Local fields would lower the index and the absorption most for light polarised perpendicular to its layers. In our tests on four layered semiconductors, that index less the one within the layers was 0.2 to 0.6 too high, so a large birefringence may be half the real one, and a small one many times too small or of the wrong sign. If p, d or f levels of Bi form a band edge, spin–orbit coupling mixes them, which can brighten a weak or forbidden transition, though not one that parity forbids, and can shrink the spread between polarisations.", "The onsets share the error of HSE06's gap. In our tests on 56 compounds of Tl, Pb or Bi, HSE06 without spin–orbit coupling missed the measured gap by 0.5 eV on average, and was usually too wide.", "Coordinates of k are in the reciprocal axes of the conventional cell.", "The remaining notes are on the crystal's structure and ground state.", "The ground state's two gaps alone don't show whether spin–orbit coupling has inverted the bands.", "Without spin–orbit coupling, the gap in r²SCAN+rVV10 of a compound of Pb, Bi or Po can be far wider than the real one, as it is in PbTe and Bi₂Te₃.", "With spin–orbit coupling a gap in r²SCAN+rVV10 is usually too narrow, unless the bands are inverted, so it needn't be nearer the real one than the gap without."], "caution": "Some of these results are doubtful; see the notes after them.", "values": {"refractive_index_at_long_wavelengths": 3.89, "electronic_permittivity": 15.1, "refractive_index_at_589_nm": 4.69, "refractive_index_at_589_nm_by_polarisation": {"across c": 4.93, "along c": 4.16}, "birefringence_at_long_wavelengths": 0.195, "birefringence_at_589_nm": 0.762, "abbe_number": null, "onset_of_direct_absorption_at_1_per_μm_eV": 1.37, "onset_above_band_gap_eV": 0.34, "onset_of_direct_absorption_at_10_per_μm_eV": 1.79, "direct_absorption_at_589_nm_per_μm": 21, "efficiency_of_an_ideal_solar_cell_0.5_μm_thick_by_direct_absorption_percent": 24.4}, "structure": {"cell": {"a": 4.036, "c": 38.141}, "sites": [["Bi", "6c", 0, 0, 0.4269], ["Sn", "3a", 0, 0, 0], ["S", "6c", 0, 0, 0.1305], ["S", "6c", 0, 0, 0.2891]], "relaxed_in": "r²SCAN+rVV10", "starting_structure": "a calculated one, made by putting other elements into a structure from the Materials Project or the Crystallography Open Database and relaxing it with the learned potential PET-OMat"}, "ground_state": {"method": "r²SCAN+rVV10", "program": "dft", "energy_above_hull_meV_per_atom": 48, "magnetic_order": "none"}, "notes_on_the_results": {"notes": ["Spin–orbit coupling takes much of HSE06's gap, so this spectrum, which lacks it, may be far from the real one.", "Every transition is moved up by 0.23 eV, which makes the least direct gap 1.12 eV, as in HSE06. The band gap in HSE06 is 1.03 eV, and without phonons nothing is absorbed between the two.", "The transition across r²SCAN+rVV10's least direct gap, at the zone-boundary point k = (0, 0, 1.5), is weak: its Kane energy 2|p|²/m is 0.35 eV, as a mean over polarisations (0.00 across c and 1.0 along c). The first transition at that point whose mean Kane energy is 1 eV or more lies 1.25 eV higher.", "Some polarisation reaches 1 per μm at 1.21 eV, and at 1.44 eV all of them do, a spread of 0.23 eV. By axis, it is first reached at 1.44 eV across c and 1.21 eV along c.", "Up to 8 eV, the mean ε₂, smoothed by 0.1 eV, has a peak of 26 at 3.4 eV.", "Light of 589 nm lies above the direct gap, so the index there is the real part of a complex one, which we haven't tested and which can change fast with the wavelength. The mean index rises by 0.1499 from 656 to 486 nm, for an Abbe number of 24.7, which doesn't count, since the crystal absorbs at or near those wavelengths.", "Sunlight (AM1.5G) offers 46.6 mA/cm² above the band gap of 1.03 eV, of which a film 500 nm thick on a mirror, with no reflection at its front, absorbs 36.2 by direct transitions. With only the radiative loss of a perfect absorber with that gap, a film's efficiency would be 24.4%.", "Spin–orbit coupling, which is left out, narrows the least direct gap by 0.50 eV, and may move the onsets by as much. A solar cell's efficiency could be far from this one.", "Spin–orbit coupling may invert these bands, which would make this spectrum's edge false.", "The remaining notes are on the crystal's structure and ground state.", "Another structure of this formula, one built by analogy with a form of PbBi₂S₄, in space group Pnma, lies 27 meV per atom below the crystal."]}, "run_times": {"this_property": ["HSE06 single point with band energies (7 atoms, 100 k-points, bands at 5 k-points): 16 s on 16 vCPUs (AMD EPYC).", "r²SCAN+rVV10 single point with independent-particle optics (7 atoms, 196 k-points, 68 bands, k·p interpolation between the k-points): 33 s on 4 vCPUs (AMD EPYC).", "r²SCAN+rVV10 single point with independent-particle optics (7 atoms, 196 k-points, 1 k-point for the optics, 12 empty bands): 15 s on 4 vCPUs (Intel Xeon).", "Together these used 7.5 vCPU-minutes."]}}